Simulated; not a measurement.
{"formula": "VMn2Al3", "space_group": "P4mm", "property": "optical response and colour of a metal", "method": {"name": "r²SCAN", "program": "dft", "known_error": "In our tests on 21 metals, its reflectance near 633 nm missed the measured one by 4 percentage points in the median, but by 19 to 28 in copper, TiN and AuAl₂, and in an earlier test by 38 in VN."}, "notes": ["The spectrum is that of independent particles, without local fields or spin–orbit coupling. The free electrons' damping isn't calculated, but taken as 0.1 eV. The transitions between bands are smeared by 0.1 eV, and their lifetimes, which would smooth peaks and dips, are left out.", "A reflectance is a flat surface's at normal incidence, and the colour is that of its mirror reflection in daylight. They and ε are means over polarisations. The film is free-standing and has that mean ε, and the sunlight is AM1.5G. The sphere is far smaller than the wavelength, and a value for a range is a mean over photon energy.", "These are the figures of the magnetic order that is given, and can change much with that order. The plasma energy and colour can be far off if the moments are false.", "The lowest plasmon is taken as the first energy at which ε₁ rises through zero with an ε₂ under 2, or under 5 if that zero is sharp. The strongest peak of energy loss can lie far higher. Over 8 eV ε₁ often grazes zero, so the plasmon can be many eV wide, and another zero could have counted. Its energy hasn't been tested against measurement.", "The remaining notes are on the crystal's structure and ground state.", "r²SCAN can give a metal moments that are too large, or that the real one lacks, and can choose the wrong order.", "r²SCAN's large moments on Mn made several metals' volumes over 5% too large in our tests."], "values": {"unscreened_plasma_energy_of_free_electrons_eV": 3.51, "least_unscreened_plasma_energy_over_polarisations_eV": 1.36, "polarisation_of_plasmon_and_onset": "across c", "lowest_plasmon_eV": 17.68, "interband_onset_eV": null, "reflectance_percent": {"450 nm": 52, "550 nm": 50, "633 nm": 49, "650 nm": 51}, "permittivity_at_633_nm": {"ε1": 4.4, "ε2": 19}, "interband_ε2": {"0.5 eV": 36, "0.75 eV": 40, "1 eV": 34, "1.25 eV": 27, "1.5 eV": 25, "2 eV": 19, "3 eV": 18, "5 eV": 11}, "colour_CIELAB": {"L*": 76, "a*": 0, "b*": -2, "C*": 2}, "sunlight_absorbed_by_an_opaque_piece_percent": 44, "daylight_through_a_10_nm_film_percent": 22, "width_of_hyperbolic_range_eV": 0.0, "absorption_of_a_small_sphere_in_water_um2_per_um3": {"400 to 700 nm": 12, "700 to 1350 nm": 4.6}, "mean_interband_ε2_from_800_to_2500_nm": 33}, "structure": {"cell": {"a": 3.121, "c": 8.699}, "sites": [["V", "1a", 0, 0, 0], ["Mn", "1a", 0, 0, 0.3507], ["Mn", "1b", 0.5, 0.5, 0.8542], ["Al", "1a", 0, 0, 0.6884], ["Al", "1b", 0.5, 0.5, 0.178], ["Al", "1b", 0.5, 0.5, 0.5084]], "relaxed_in": "r²SCAN", "starting_structure": "a calculated one from the Open Quantum Materials Database"}, "ground_state": {"method": "r²SCAN", "program": "dft", "energy_above_hull_meV_per_atom": 75, "magnetic_order": "ferrimagnetic"}, "notes_on_the_results": {"notes": ["The free electrons' plasma energy is 3.51 eV (4.2 across c and 1.4 along c). The plasmon is given for light polarised across c, where the crystal conducts best. That polarisation's ε₁ first rises through zero at 1.85 eV, but with an ε₂ of 18 that is too damped to count as a plasmon. The lowest zero that is sharp, or has little loss, is the plasmon at 17.68 eV.", "Up to 8 eV, the mean ε₂ of the transitions between bands has a local peak of 42 at 0.8 eV. For light polarised across c, the ε₂ of the transitions between bands is already over 1 at 0.3 eV, the lowest energy that is looked at, so no onset is given. A clear window, in which it stays under 1 just above the plasmon, is looked for only where the plasmon lies under 5 eV.", "At 633 nm, depending on the polarisation, it reflects 48% across c and 53% along c, a contrast of 6 points by the unrounded values.", "The absorption of a small sphere of it in water has no strong, clear peak between 0.5 and 5 eV, but rises to 50 μm² per μm³ by 5 eV. The sphere's plasmon needs ε₁ near −3.5 and a small ε₂.", "From 0.3 eV, the lowest energy that is looked at, to 1.85 eV, ε₁ is negative for one polarisation and positive for another, and that is the widest of several such stretches. But to count as hyperbolic it has to be larger in size than ε₂ in both, and no such range is 0.05 eV wide. Within that stretch it comes nearest at 0.31 eV, where ε is −103 + 102i across c and 23 + 21i along c."]}, "run_times": {"this_property": ["r²SCAN single point with independent-particle optics (6 atoms, 968 k-points, 484-point k-mesh for the optics, 71 bands, k·p interpolation between the k-points, spin-polarised): 42 s on 4 vCPUs (AMD EPYC)."]}}